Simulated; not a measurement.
{"formula": "C14H10N4S2", "space_group": "P2_1/c", "property": "refractive index and optical absorption", "method": {"name": "r²SCAN+rVV10 by independent particles, moved to HSE06's gap, without excitons, local fields, phonons or spin–orbit coupling", "program": "dft", "known_error": "In our tests on three crystals of molecules or rare-gas atoms the refractive index was 6 to 9% too high, partly because their relaxed cells are denser than the measured ones."}, "notes": ["Local fields, which are strong in a molecule or a molecular ion, would lower the index most along its bonds, and can halve the birefringence.", "The onsets rest on HSE06's gap, which is too narrow in such crystals, and leave out excitons, which lower a real edge and so take back much of that error, or reverse it. In our two tests, that gap lay 0.3 and 0.4 eV above the measured edge of absorption.", "Coordinates of k are in the reciprocal axes of the conventional cell.", "The remaining notes are on the crystal's structure and ground state.", "In a crystal of molecules, the gap in r²SCAN+rVV10 was typically 35 to 45% narrower than by G₀W₀ in our tests."], "caution": "The crystal's structure or ground state is in some doubt; see the notes after the results.", "values": {"refractive_index_at_long_wavelengths": 2.0, "electronic_permittivity": 4.01, "refractive_index_at_589_nm": 2.19, "refractive_index_at_589_nm_by_polarisation": {"nearly perpendicular to the bc plane": 1.68, "along b": 2.16, "at 7° from c": 2.62}, "birefringence_at_long_wavelengths": 0.643, "birefringence_at_589_nm": 0.943, "abbe_number": 4.5, "onset_of_direct_absorption_at_1_per_μm_eV": 2.89, "onset_above_band_gap_eV": 0.04, "onset_of_direct_absorption_at_10_per_μm_eV": 2.91, "direct_absorption_at_589_nm_per_μm": 0, "efficiency_of_an_ideal_solar_cell_0.5_μm_thick_by_direct_absorption_percent": 5.0}, "structure": {"cell": {"a": 3.833, "b": 6.985, "c": 23.717, "beta": 102.99}, "sites": [["C", "4e", 0.012, 0.029, 0.4715], ["C", "4e", 0.0436, 0.5361, 0.1287], ["C", "4e", 0.1131, 0.2103, 0.3867], ["C", "4e", 0.0999, 0.0661, 0.5802], ["C", "4e", 0.2666, 0.5387, 0.3601], ["C", "4e", 0.2867, 0.192, 0.7972], ["C", "4e", 0.3631, 0.61, 0.3122], ["H", "4e", 0.1227, 0.4879, 0.1732], ["H", "4e", 0.2186, 0.605, 0.3987], ["H", "4e", 0.2295, 0.2046, 0.5833], ["H", "4e", 0.2773, 0.3349, 0.7795], ["H", "4e", 0.42, 0.7436, 0.8027], ["N", "4e", 0.2159, 0.1553, 0.8502], ["N", "4e", 0.3754, 0.465, 0.2733], ["S", "4e", 0.1936, 0.2499, 0.4604]], "relaxed_in": "r²SCAN+rVV10", "starting_structure": "a measured one from the Crystallography Open Database"}, "ground_state": {"method": "r²SCAN+rVV10", "program": "dft", "energy_above_hull_meV_per_atom": 264, "magnetic_order": "none"}, "notes_on_the_results": {"notes": ["Every transition is moved up by 0.62 eV, which makes the least direct gap 2.89 eV, as in HSE06. The band gap in HSE06 is 2.86 eV, and without phonons nothing is absorbed between the two.", "The transition across r²SCAN+rVV10's least direct gap, at a point near k = (0.5, 0.37, −1), is allowed: its Kane energy 2|p|²/m is 1.27 eV, as a mean over polarisations. That is summed over the 2 transitions within about 0.03 eV of the lowest. Another strong transition lies only 0.11 eV higher, and isn't counted.", "Some polarisation reaches 1 per μm at 2.89 eV, and at 3.10 eV all of them do, a spread of 0.21 eV. The first polarisation lies along c and the last nearly perpendicular to the bc plane, 85° apart.", "Up to 10 eV, the mean ε₂, smoothed by 0.1 eV, has 5 peaks, of which the lowest in energy and the most prominent are 9.6 at 3.1 eV, 3.7 at 6.0 eV, 2.9 at 7.9 eV and 2.7 at 8.7 eV.", "Sunlight (AM1.5G) offers 2.7 mA/cm² above the band gap of 2.86 eV, of which a film 500 nm thick on a mirror, with no reflection at its front, absorbs 2.1. With only the radiative loss of a perfect absorber with that gap, a film's efficiency would be 5.0%.", "The remaining notes are on the crystal's structure and ground state.", "The crystal's relaxation moved far from the starting structure.", "Its volume ends 6% smaller and its cell's b ends 7% shorter than in the measured structure from which it began. The calculation leaves out thermal and zero-point expansion."]}, "run_times": {"this_property": ["HSE06 single point with band energies (60 atoms, 18 k-points, bands at 8 k-points): 28 s on 32 vCPUs (Intel Xeon).", "r²SCAN+rVV10 single point with independent-particle optics (60 atoms, 28 k-points, 14-point k-mesh for the optics, 246 bands, k·p interpolation between the k-points): 35 s on 16 vCPUs (Intel Xeon).", "r²SCAN+rVV10 single point with independent-particle optics (60 atoms, 28 k-points, 1 k-point for the optics, 79 empty bands): 33 s on 16 vCPUs (Intel Xeon).", "Together these used 33 vCPU-minutes."]}}